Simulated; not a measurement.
{"formula": "ZnMnTe2", "space_group": "R3m", "property": "electric field gradients and quadrupole couplings", "method": {"name": "r²SCAN+rVV10", "program": "dft", "known_error": "In our tests on 74 crystals, none a known magnet or with a U, 83 quadrupole couplings lay typically 10% from the measured ones, but small ones can be far off, and in four salts with nearly degenerate d orbitals Fe's Mössbauer splittings were mostly 1.6 to 3 times too large."}, "notes": ["The gradients are for atoms at rest. Vzz is the tensor's principal value of largest size. A coupling is the size of eQVzz/h, for the isotope's tabulated quadrupole moment Q (Stone, IAEA, INDC(NDS)-0833, 2021). A site's number counts its element's sites in the structure's order.", "Spin–orbit coupling is left out, which can move the gradients at and beside Te. In our tests it moved some heavy elements' by next to nothing, and Bi's in Bi₂Se₃ by over half.", "The gradients are those of the magnetic state, whose order, uneven filling of the orbitals or slight distortion can give a site a gradient or an asymmetry that the structure's symmetry forbids. Where it makes a site's atoms differ, the largest is given. An NQR line leaves out the hyperfine field of that order, which would split it.", "The remaining notes are on the crystal's structure and ground state.", "A non-collinear magnetic order, of which none was calculated, may be lower.", "Without a U, the gap in r²SCAN+rVV10 of a compound with moments on an open d shell can be several times too narrow.", "With spin–orbit coupling a gap in r²SCAN+rVV10 is usually too narrow, so it needn't be nearer the real one than the gap without.", "r²SCAN+rVV10 can choose the wrong magnetic order, or give one to a crystal that really has none."], "caution": "The crystal's structure or ground state is in some doubt; see the notes after the results.", "values": {"sites": {"Zn": {"Vzz_1e21_V_per_m2": 0.21, "asymmetry": 0.05, "isotope": "67Zn", "quadrupole_coupling_size_MHz": 0.605, "highest_NQR_line_MHz": 0.181}, "Mn": {"Vzz_1e21_V_per_m2": -0.33, "asymmetry": 0.09, "Vzz_axis": "at 44° to its shortest bond (to Te)", "isotope": "55Mn", "quadrupole_coupling_size_MHz": 2.63, "highest_NQR_line_MHz": 0.787}, "Te1": {"Vzz_1e21_V_per_m2": -9.84, "asymmetry": 0.09}, "Te2": {"Vzz_1e21_V_per_m2": 10.3, "asymmetry": 0.09}}}, "structure": {"cell": {"a": 4.35, "c": 21.595}, "sites": [["Zn", "3a", 0, 0, 0], ["Mn", "3a", 0, 0, 0.499], ["Te", "3a", 0, 0, 0.3731], ["Te", "3a", 0, 0, 0.8777]], "relaxed_in": "r²SCAN+rVV10", "starting_structure": "a calculated one from the Alexandria database"}, "ground_state": {"method": "r²SCAN+rVV10", "program": "dft", "energy_above_hull_meV_per_atom": 26, "magnetic_order": "antiferromagnetic"}, "notes_on_the_results": {"notes": ["By Löwdin's projections, Mn's d orbitals hold 5.38 electrons, and dxy + dx²−y² − (dxz + dyz)/2 − dz² is −0.01, with z along the axis of Vzz. These counts move charge from anions to cations, so they compare only between sites with like neighbours, and to about 0.03 electron. A positive imbalance makes Vzz more positive, but uneven p orbitals, which aren't counted, often outweigh it.", "The remaining notes are on the crystal's structure and ground state.", "In its magnetic order, a distortion strains the crystal by up to 0.4%, which is averaged out in the structure that is given."]}, "run_times": {"this_property": ["r²SCAN+rVV10 single point with electric field gradients (8 atoms, 160 k-points, spin-polarised): 24 s on 16 vCPUs (AMD EPYC).", "r²SCAN+rVV10 single point (8 atoms, 160 k-points, spin-polarised): 26 s on 16 vCPUs (AMD EPYC).", "Together these used 13 vCPU-minutes."]}}